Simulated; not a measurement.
{"formula": "Sr6ZrO8", "space_group": "Fm-3m", "property": "Bader charges", "method": {"name": "r²SCAN, with Bader's analysis of the density", "program": "our DFT code", "known_error": "In our tests on over 100 crystals, our DFT code's and VASP's mean charges of an element differed by 0.01 e in the median, and by about 0.3 e at most, in perchlorates, where our DFT code's match a calculation with all the electrons."}, "notes": ["A Bader charge is not an oxidation state: in a salt it's usually smaller, and in an alloy it also counts how the atoms share the space.", "Our own script averages the atoms' charges, and gives any maximum of the density on a bond between two like atoms of a non-metal or metalloid to those atoms.", "The remaining notes are on the crystal's structure and ground state.", "The gap in r²SCAN is typically 20 to 30% too narrow, by our tests."], "structure": {"cell": {"a": 10.145}, "sites": [["Sr", "24d", 0, 0.25, 0.25], ["Zr", "4a", 0, 0, 0], ["O", "8c", 0.25, 0.25, 0.25], ["O", "24e", 0.211, 0, 0]], "relaxed_in": "r²SCAN", "starting_structure": "a calculated one from the Alexandria database"}, "values": {"mean_charges_e": {"Sr": 1.56, "Zr": 2.58, "O": -1.49}, "mean_basin_volumes_Å3": {"Sr": 17.5, "Zr": 10.3, "O": 17.8}}, "ground_state": {"method": "r²SCAN", "program": "our DFT code", "energy_above_hull_meV_per_atom": 19, "magnetic_order": "none"}, "run_times": {"this_property": ["Our DFT code, r²SCAN single point with Bader charges (15 atoms, 6×6×6 k-mesh): 17 s on 4 vCPUs (Intel Xeon)."]}}